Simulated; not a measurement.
{"series": "dissociative adsorption, as the crystal changes (reaction: PH₃(g) → PH₂* + H*; face: (110); cover of the other sites: H; site: two bonded surface atoms)", "what_changes": "the crystal", "about": "These values are gathered from the members' own records, and the series may have further members that aren't given here. A pair of members is compared in the methods that have both. The methods disagree on it if two put it in opposite orders, each by more than any stated margin, and it's otherwise too close to tell if one is within that margin. Signs are counted likewise. A percentage is null where the mean size is within the margin. Agreement between methods doesn't show that they're right.", "quantities": [{"quantity": "the barrier from the lowest earlier minimum on the surface to the saddle, in eV", "methods_and_checks": [{"for": ["Ge, at two bonded surface atoms (bare Ge and bare Ge)", "Si, at two bonded surface atoms (bare Si and bare Si)"], "about": "Plane-wave PAW DFT on slabs in the DFT code, with no zero-point terms. A learned potential proposed the structures, r²SCAN+rVV10 converged them, and any other method is a single point on those. This sort of step missed our check against measurements. Against 3 measured activation energies of hydrides' and HCl's sticking on Si(001) and Ge(001), with zero-point terms added and the lowest of our mechanisms for each, r²SCAN+rVV10 was off by 0.33 eV on average (98% of their mean size), and too low in each. On the same structures the error was 0.26 eV (77%) in HSE06-D3(BJ), 0.21 eV (62%) in rev-vdW-DF2, 0.19 eV (57%) in RPBE. An apparent activation energy of sticking is only a rough measure of the saddle's energy from the gas. RPBE has no dispersion term, so can put a state that dispersion binds, as it does a large adsorbed molecule, far too high. The methods' agreement is therefore also counted without it. A value “on a cluster” is a hybrid's on the slab, corrected to the named method on a cluster that is cut from it, and so isn't independent of that hybrid's."}, {"for": ["diamond, at two bonded surface atoms (bare C and bare C)"], "about": "Plane-wave PAW DFT on slabs in the DFT code, with no zero-point terms. A learned potential proposed the structures, r²SCAN+rVV10 converged them, and any other method is a single point on those. This sort of step missed our check against measurements. Against 3 measured activation energies of hydrides' and HCl's sticking on Si(001) and Ge(001), with zero-point terms added and the lowest of our mechanisms for each, r²SCAN+rVV10 was off by 0.33 eV on average (98% of their mean size), and too low in each. On the same structures the error was 0.26 eV (77%) in HSE06-D3(BJ), 0.21 eV (62%) in rev-vdW-DF2, 0.19 eV (57%) in RPBE. An apparent activation energy of sticking is only a rough measure of the saddle's energy from the gas. RPBE has no dispersion term, so can put a state that dispersion binds, as it does a large adsorbed molecule, far too high. The methods' agreement is therefore also counted without it."}], "members": [{"member": "Ge, at two bonded surface atoms (bare Ge and bare Ge)", "r²SCAN+rVV10": 0.81, "CCSD(T) on a cluster": 1.04, "HSE06-D3(BJ)": 0.93, "rev-vdW-DF2": 0.88, "RPBE": 0.85, "ωB97M-V on a cluster": 1.17}, {"member": "Si, at two bonded surface atoms (bare Si and bare Si)", "r²SCAN+rVV10": 0.59, "CCSD(T) on a cluster": 0.79, "HSE06-D3(BJ)": 0.67, "rev-vdW-DF2": 0.58, "RPBE": 0.55, "ωB97M-V on a cluster": 0.88}, {"member": "diamond, at two bonded surface atoms (bare C and bare C)", "r²SCAN+rVV10": 0.24, "HSE06-D3(BJ)": 0.3, "rev-vdW-DF2": 0.3, "RPBE": 0.41}], "agreement": {"margin": 0.03, "all methods but CCSD(T) on a cluster and RPBE and ωB97M-V on a cluster": {"on_each_member's_sign": {"agree": 3, "disagree": 0}, "on_each_pair's_order": {"agree": 3, "disagree": 0}}, "all methods": {"on_each_member's_sign": {"agree": 3, "disagree": 0}, "on_each_pair's_order": {"agree": 3, "disagree": 0}}, "HSE06-D3(BJ) against r²SCAN+rVV10": {"on_each_member's_sign": {"agree": 3, "disagree": 0}, "on_each_pair's_order": {"agree": 3, "disagree": 0}, "mean_difference": 0.0867, "mean_absolute_difference_as_percent_of_the_mean_size": 15.9, "mean_absolute_difference_in_changes_between_members_as_percent_of_their_mean_size": 10.5}, "rev-vdW-DF2 against r²SCAN+rVV10": {"on_each_member's_sign": {"agree": 3, "disagree": 0}, "on_each_pair's_order": {"agree": 3, "disagree": 0}, "mean_difference": 0.04, "mean_absolute_difference_as_percent_of_the_mean_size": 8.5, "mean_absolute_difference_in_changes_between_members_as_percent_of_their_mean_size": 14.0}, "RPBE against r²SCAN+rVV10": {"on_each_member's_sign": {"agree": 3, "disagree": 0}, "on_each_pair's_order": {"agree": 3, "disagree": 0}, "mean_difference": 0.0567, "mean_absolute_difference_as_percent_of_the_mean_size": 15.2, "mean_absolute_difference_in_changes_between_members_as_percent_of_their_mean_size": 36.8}, "CCSD(T) on a cluster against r²SCAN+rVV10": {"on_each_member's_sign": {"agree": 2, "disagree": 0}, "on_each_pair's_order": {"agree": 1, "disagree": 0}, "mean_difference": 0.215, "mean_absolute_difference_as_percent_of_the_mean_size": 30.7, "mean_absolute_difference_in_changes_between_members_as_percent_of_their_mean_size": 13.6}, "ωB97M-V on a cluster against r²SCAN+rVV10": {"on_each_member's_sign": {"agree": 2, "disagree": 0}, "on_each_pair's_order": {"agree": 1, "disagree": 0}, "mean_difference": 0.325, "mean_absolute_difference_as_percent_of_the_mean_size": 46.4, "mean_absolute_difference_in_changes_between_members_as_percent_of_their_mean_size": 31.8}}}, {"quantity": "the largest rise on the whole way from the reactants to the products, any desorption included, in eV", "methods_and_checks": [{"for": ["Ge, at two bonded surface atoms (bare Ge and bare Ge)", "Si, at two bonded surface atoms (bare Si and bare Si)"], "about": "Plane-wave PAW DFT on slabs in the DFT code, with no zero-point terms. A learned potential proposed the structures, r²SCAN+rVV10 converged them, and any other method is a single point on those. This sort of step missed our check against measurements. Against 3 measured activation energies of hydrides' and HCl's sticking on Si(001) and Ge(001), with zero-point terms added and the lowest of our mechanisms for each, r²SCAN+rVV10 was off by 0.33 eV on average (98% of their mean size), and too low in each. On the same structures the error was 0.26 eV (77%) in HSE06-D3(BJ), 0.21 eV (62%) in rev-vdW-DF2, 0.19 eV (57%) in RPBE. An apparent activation energy of sticking is only a rough measure of the saddle's energy from the gas. RPBE has no dispersion term, so can put a state that dispersion binds, as it does a large adsorbed molecule, far too high. The methods' agreement is therefore also counted without it. A value “on a cluster” is a hybrid's on the slab, corrected to the named method on a cluster that is cut from it, and so isn't independent of that hybrid's."}, {"for": ["diamond, at two bonded surface atoms (bare C and bare C)"], "about": "Plane-wave PAW DFT on slabs in the DFT code, with no zero-point terms. A learned potential proposed the structures, r²SCAN+rVV10 converged them, and any other method is a single point on those. This sort of step missed our check against measurements. Against 3 measured activation energies of hydrides' and HCl's sticking on Si(001) and Ge(001), with zero-point terms added and the lowest of our mechanisms for each, r²SCAN+rVV10 was off by 0.33 eV on average (98% of their mean size), and too low in each. On the same structures the error was 0.26 eV (77%) in HSE06-D3(BJ), 0.21 eV (62%) in rev-vdW-DF2, 0.19 eV (57%) in RPBE. An apparent activation energy of sticking is only a rough measure of the saddle's energy from the gas. RPBE has no dispersion term, so can put a state that dispersion binds, as it does a large adsorbed molecule, far too high. The methods' agreement is therefore also counted without it."}], "members": [{"member": "Ge, at two bonded surface atoms (bare Ge and bare Ge)", "r²SCAN+rVV10": 0.81, "CCSD(T) on a cluster": 1.04, "HSE06-D3(BJ)": 0.93, "rev-vdW-DF2": 0.88, "RPBE": 0.85, "ωB97M-V on a cluster": 1.17}, {"member": "Si, at two bonded surface atoms (bare Si and bare Si)", "r²SCAN+rVV10": 0.59, "CCSD(T) on a cluster": 0.79, "HSE06-D3(BJ)": 0.67, "rev-vdW-DF2": 0.58, "RPBE": 0.55, "ωB97M-V on a cluster": 0.88}, {"member": "diamond, at two bonded surface atoms (bare C and bare C)", "r²SCAN+rVV10": 0.24, "HSE06-D3(BJ)": 0.3, "rev-vdW-DF2": 0.3, "RPBE": 0.5}], "agreement": {"margin": 0.03, "all methods but CCSD(T) on a cluster and RPBE and ωB97M-V on a cluster": {"on_each_member's_sign": {"agree": 3, "disagree": 0}, "on_each_pair's_order": {"agree": 3, "disagree": 0}}, "all methods": {"on_each_member's_sign": {"agree": 3, "disagree": 0}, "on_each_pair's_order": {"agree": 3, "disagree": 0}}, "HSE06-D3(BJ) against r²SCAN+rVV10": {"on_each_member's_sign": {"agree": 3, "disagree": 0}, "on_each_pair's_order": {"agree": 3, "disagree": 0}, "mean_difference": 0.0867, "mean_absolute_difference_as_percent_of_the_mean_size": 15.9, "mean_absolute_difference_in_changes_between_members_as_percent_of_their_mean_size": 10.5}, "rev-vdW-DF2 against r²SCAN+rVV10": {"on_each_member's_sign": {"agree": 3, "disagree": 0}, "on_each_pair's_order": {"agree": 3, "disagree": 0}, "mean_difference": 0.04, "mean_absolute_difference_as_percent_of_the_mean_size": 8.5, "mean_absolute_difference_in_changes_between_members_as_percent_of_their_mean_size": 14.0}, "RPBE against r²SCAN+rVV10": {"on_each_member's_sign": {"agree": 3, "disagree": 0}, "on_each_pair's_order": {"agree": 3, "disagree": 0}, "mean_difference": 0.0867, "mean_absolute_difference_as_percent_of_the_mean_size": 20.7, "mean_absolute_difference_in_changes_between_members_as_percent_of_their_mean_size": 52.6}, "CCSD(T) on a cluster against r²SCAN+rVV10": {"on_each_member's_sign": {"agree": 2, "disagree": 0}, "on_each_pair's_order": {"agree": 1, "disagree": 0}, "mean_difference": 0.215, "mean_absolute_difference_as_percent_of_the_mean_size": 30.7, "mean_absolute_difference_in_changes_between_members_as_percent_of_their_mean_size": 13.6}, "ωB97M-V on a cluster against r²SCAN+rVV10": {"on_each_member's_sign": {"agree": 2, "disagree": 0}, "on_each_pair's_order": {"agree": 1, "disagree": 0}, "mean_difference": 0.325, "mean_absolute_difference_as_percent_of_the_mean_size": 46.4, "mean_absolute_difference_in_changes_between_members_as_percent_of_their_mean_size": 31.8}}}, {"quantity": "the saddle's energy from the gas, in eV", "methods_and_checks": [{"for": ["Ge, at two bonded surface atoms (bare Ge and bare Ge)", "Si, at two bonded surface atoms (bare Si and bare Si)"], "about": "Plane-wave PAW DFT on slabs in the DFT code, with no zero-point terms. A learned potential proposed the structures, r²SCAN+rVV10 converged them, and any other method is a single point on those. This sort of step missed our check against measurements. Against 3 measured activation energies of hydrides' and HCl's sticking on Si(001) and Ge(001), with zero-point terms added and the lowest of our mechanisms for each, r²SCAN+rVV10 was off by 0.33 eV on average (98% of their mean size), and too low in each. On the same structures the error was 0.26 eV (77%) in HSE06-D3(BJ), 0.21 eV (62%) in rev-vdW-DF2, 0.19 eV (57%) in RPBE. An apparent activation energy of sticking is only a rough measure of the saddle's energy from the gas. RPBE has no dispersion term, so can put a state that dispersion binds, as it does a large adsorbed molecule, far too high. The methods' agreement is therefore also counted without it. A value “on a cluster” is a hybrid's on the slab, corrected to the named method on a cluster that is cut from it, and so isn't independent of that hybrid's."}, {"for": ["diamond, at two bonded surface atoms (bare C and bare C)"], "about": "Plane-wave PAW DFT on slabs in the DFT code, with no zero-point terms. A learned potential proposed the structures, r²SCAN+rVV10 converged them, and any other method is a single point on those. This sort of step missed our check against measurements. Against 3 measured activation energies of hydrides' and HCl's sticking on Si(001) and Ge(001), with zero-point terms added and the lowest of our mechanisms for each, r²SCAN+rVV10 was off by 0.33 eV on average (98% of their mean size), and too low in each. On the same structures the error was 0.26 eV (77%) in HSE06-D3(BJ), 0.21 eV (62%) in rev-vdW-DF2, 0.19 eV (57%) in RPBE. An apparent activation energy of sticking is only a rough measure of the saddle's energy from the gas. RPBE has no dispersion term, so can put a state that dispersion binds, as it does a large adsorbed molecule, far too high. The methods' agreement is therefore also counted without it."}], "members": [{"member": "Ge, at two bonded surface atoms (bare Ge and bare Ge)", "r²SCAN+rVV10": -0.06, "CCSD(T) on a cluster": 0.13, "HSE06-D3(BJ)": -0.08, "rev-vdW-DF2": 0.2, "RPBE": 0.67, "ωB97M-V on a cluster": 0.27}, {"member": "Si, at two bonded surface atoms (bare Si and bare Si)", "r²SCAN+rVV10": -0.53, "CCSD(T) on a cluster": -0.27, "HSE06-D3(BJ)": -0.57, "rev-vdW-DF2": -0.39, "RPBE": 0.08, "ωB97M-V on a cluster": -0.21}, {"member": "diamond, at two bonded surface atoms (bare C and bare C)", "r²SCAN+rVV10": -0.02, "HSE06-D3(BJ)": 0.01, "rev-vdW-DF2": 0.05, "RPBE": 0.5}], "agreement": {"margin": 0.03, "all methods but CCSD(T) on a cluster and RPBE and ωB97M-V on a cluster": {"on_each_member's_sign": {"agree": 1, "disagree": 1, "too_close_to_tell": 1}, "on_each_pair's_order": {"agree": 2, "disagree": 1}}, "all methods": {"on_each_member's_sign": {"agree": 0, "disagree": 2, "too_close_to_tell": 1}, "on_each_pair's_order": {"agree": 2, "disagree": 1}}, "HSE06-D3(BJ) against r²SCAN+rVV10": {"on_each_member's_sign": {"agree": 2, "disagree": 0, "too_close_to_tell": 1}, "on_each_pair's_order": {"agree": 3, "disagree": 0}, "mean_difference": -0.01, "mean_absolute_difference_as_percent_of_the_mean_size": 14.8, "mean_absolute_difference_in_changes_between_members_as_percent_of_their_mean_size": 13.7}, "rev-vdW-DF2 against r²SCAN+rVV10": {"on_each_member's_sign": {"agree": 1, "disagree": 1, "too_close_to_tell": 1}, "on_each_pair's_order": {"agree": 2, "disagree": 1}, "mean_difference": 0.157, "mean_absolute_difference_as_percent_of_the_mean_size": 77.0, "mean_absolute_difference_in_changes_between_members_as_percent_of_their_mean_size": 37.3}, "RPBE against r²SCAN+rVV10": {"on_each_member's_sign": {"agree": 0, "disagree": 2, "too_close_to_tell": 1}, "on_each_pair's_order": {"agree": 2, "disagree": 1}, "mean_difference": 0.62, "mean_absolute_difference_as_percent_of_the_mean_size": 304.9, "mean_absolute_difference_in_changes_between_members_as_percent_of_their_mean_size": 41.2}, "CCSD(T) on a cluster against r²SCAN+rVV10": {"on_each_member's_sign": {"agree": 1, "disagree": 1}, "on_each_pair's_order": {"agree": 1, "disagree": 0}, "mean_difference": 0.225, "mean_absolute_difference_as_percent_of_the_mean_size": 76.3, "mean_absolute_difference_in_changes_between_members_as_percent_of_their_mean_size": 14.9}, "ωB97M-V on a cluster against r²SCAN+rVV10": {"on_each_member's_sign": {"agree": 1, "disagree": 1}, "on_each_pair's_order": {"agree": 1, "disagree": 0}, "mean_difference": 0.325, "mean_absolute_difference_as_percent_of_the_mean_size": 110.2, "mean_absolute_difference_in_changes_between_members_as_percent_of_their_mean_size": 2.1}}}, {"quantity": "the adsorption energy, in eV", "methods_and_checks": [{"for": ["Ge, at two bonded surface atoms (bare Ge and bare Ge)", "Si, at two bonded surface atoms (bare Si and bare Si)"], "about": "Plane-wave PAW DFT on slabs in the DFT code, with no zero-point terms. A learned potential proposed the structures, r²SCAN+rVV10 converged them, and any other method is a single point on those. This sort of step missed our check against measurements. Against 3 measured activation energies of hydrides' and HCl's sticking on Si(001) and Ge(001), with zero-point terms added and the lowest of our mechanisms for each, r²SCAN+rVV10 was off by 0.33 eV on average (98% of their mean size), and too low in each. On the same structures the error was 0.26 eV (77%) in HSE06-D3(BJ), 0.21 eV (62%) in rev-vdW-DF2, 0.19 eV (57%) in RPBE. An apparent activation energy of sticking is only a rough measure of the saddle's energy from the gas. RPBE has no dispersion term, so can put a state that dispersion binds, as it does a large adsorbed molecule, far too high. The methods' agreement is therefore also counted without it. A value “on a cluster” is a hybrid's on the slab, corrected to the named method on a cluster that is cut from it, and so isn't independent of that hybrid's."}, {"for": ["diamond, at two bonded surface atoms (bare C and bare C)"], "about": "Plane-wave PAW DFT on slabs in the DFT code, with no zero-point terms. A learned potential proposed the structures, r²SCAN+rVV10 converged them, and any other method is a single point on those. This sort of step missed our check against measurements. Against 3 measured activation energies of hydrides' and HCl's sticking on Si(001) and Ge(001), with zero-point terms added and the lowest of our mechanisms for each, r²SCAN+rVV10 was off by 0.33 eV on average (98% of their mean size), and too low in each. On the same structures the error was 0.26 eV (77%) in HSE06-D3(BJ), 0.21 eV (62%) in rev-vdW-DF2, 0.19 eV (57%) in RPBE. An apparent activation energy of sticking is only a rough measure of the saddle's energy from the gas. RPBE has no dispersion term, so can put a state that dispersion binds, as it does a large adsorbed molecule, far too high. The methods' agreement is therefore also counted without it."}], "members": [{"member": "Ge, at two bonded surface atoms (bare Ge and bare Ge)", "r²SCAN+rVV10": -0.87, "CCSD(T) on a cluster": -0.9, "HSE06-D3(BJ)": -1.02, "rev-vdW-DF2": -0.68, "RPBE": -0.18, "ωB97M-V on a cluster": -0.9}, {"member": "Si, at two bonded surface atoms (bare Si and bare Si)", "r²SCAN+rVV10": -1.12, "CCSD(T) on a cluster": -1.06, "HSE06-D3(BJ)": -1.24, "rev-vdW-DF2": -0.97, "RPBE": -0.47, "ωB97M-V on a cluster": -1.09}, {"member": "diamond, at two bonded surface atoms (bare C and bare C)", "r²SCAN+rVV10": -0.26, "HSE06-D3(BJ)": -0.29, "rev-vdW-DF2": -0.25, "RPBE": 0.09}], "agreement": {"margin": 0.03, "all methods but CCSD(T) on a cluster and RPBE and ωB97M-V on a cluster": {"on_each_member's_sign": {"agree": 3, "disagree": 0}, "on_each_pair's_order": {"agree": 3, "disagree": 0}}, "all methods": {"on_each_member's_sign": {"agree": 2, "disagree": 1}, "on_each_pair's_order": {"agree": 3, "disagree": 0}}, "HSE06-D3(BJ) against r²SCAN+rVV10": {"on_each_member's_sign": {"agree": 3, "disagree": 0}, "on_each_pair's_order": {"agree": 3, "disagree": 0}, "mean_difference": -0.1, "mean_absolute_difference_as_percent_of_the_mean_size": 13.3, "mean_absolute_difference_in_changes_between_members_as_percent_of_their_mean_size": 14.0}, "rev-vdW-DF2 against r²SCAN+rVV10": {"on_each_member's_sign": {"agree": 3, "disagree": 0}, "on_each_pair's_order": {"agree": 3, "disagree": 0}, "mean_difference": 0.117, "mean_absolute_difference_as_percent_of_the_mean_size": 15.6, "mean_absolute_difference_in_changes_between_members_as_percent_of_their_mean_size": 20.9}, "RPBE against r²SCAN+rVV10": {"on_each_member's_sign": {"agree": 2, "disagree": 1}, "on_each_pair's_order": {"agree": 3, "disagree": 0}, "mean_difference": 0.563, "mean_absolute_difference_as_percent_of_the_mean_size": 75.1, "mean_absolute_difference_in_changes_between_members_as_percent_of_their_mean_size": 39.5}, "CCSD(T) on a cluster against r²SCAN+rVV10": {"on_each_member's_sign": {"agree": 2, "disagree": 0}, "on_each_pair's_order": {"agree": 1, "disagree": 0}, "mean_difference": 0.015, "mean_absolute_difference_as_percent_of_the_mean_size": 4.5, "mean_absolute_difference_in_changes_between_members_as_percent_of_their_mean_size": 36.0}, "ωB97M-V on a cluster against r²SCAN+rVV10": {"on_each_member's_sign": {"agree": 2, "disagree": 0}, "on_each_pair's_order": {"agree": 1, "disagree": 0}, "mean_difference": 0.0, "mean_absolute_difference_as_percent_of_the_mean_size": 3.0, "mean_absolute_difference_in_changes_between_members_as_percent_of_their_mean_size": 24.0}}}, {"quantity": "the reaction energy, in eV", "methods_and_checks": [{"for": ["Ge, at two bonded surface atoms (bare Ge and bare Ge)", "Si, at two bonded surface atoms (bare Si and bare Si)"], "about": "Plane-wave PAW DFT on slabs in the DFT code, with no zero-point terms. A learned potential proposed the structures, r²SCAN+rVV10 converged them, and any other method is a single point on those. This sort of step missed our check against measurements. Against 3 measured activation energies of hydrides' and HCl's sticking on Si(001) and Ge(001), with zero-point terms added and the lowest of our mechanisms for each, r²SCAN+rVV10 was off by 0.33 eV on average (98% of their mean size), and too low in each. On the same structures the error was 0.26 eV (77%) in HSE06-D3(BJ), 0.21 eV (62%) in rev-vdW-DF2, 0.19 eV (57%) in RPBE. An apparent activation energy of sticking is only a rough measure of the saddle's energy from the gas. RPBE has no dispersion term, so can put a state that dispersion binds, as it does a large adsorbed molecule, far too high. The methods' agreement is therefore also counted without it. A value “on a cluster” is a hybrid's on the slab, corrected to the named method on a cluster that is cut from it, and so isn't independent of that hybrid's."}, {"for": ["diamond, at two bonded surface atoms (bare C and bare C)"], "about": "Plane-wave PAW DFT on slabs in the DFT code, with no zero-point terms. A learned potential proposed the structures, r²SCAN+rVV10 converged them, and any other method is a single point on those. This sort of step missed our check against measurements. Against 3 measured activation energies of hydrides' and HCl's sticking on Si(001) and Ge(001), with zero-point terms added and the lowest of our mechanisms for each, r²SCAN+rVV10 was off by 0.33 eV on average (98% of their mean size), and too low in each. On the same structures the error was 0.26 eV (77%) in HSE06-D3(BJ), 0.21 eV (62%) in rev-vdW-DF2, 0.19 eV (57%) in RPBE. An apparent activation energy of sticking is only a rough measure of the saddle's energy from the gas. RPBE has no dispersion term, so can put a state that dispersion binds, as it does a large adsorbed molecule, far too high. The methods' agreement is therefore also counted without it."}], "members": [{"member": "Ge, at two bonded surface atoms (bare Ge and bare Ge)", "r²SCAN+rVV10": -1.65, "CCSD(T) on a cluster": -1.74, "HSE06-D3(BJ)": -1.76, "rev-vdW-DF2": -1.23, "RPBE": -0.78, "ωB97M-V on a cluster": -1.73}, {"member": "Si, at two bonded surface atoms (bare Si and bare Si)", "r²SCAN+rVV10": -2.45, "CCSD(T) on a cluster": -2.46, "HSE06-D3(BJ)": -2.51, "rev-vdW-DF2": -2.21, "RPBE": -1.73, "ωB97M-V on a cluster": -2.46}, {"member": "diamond, at two bonded surface atoms (bare C and bare C)", "r²SCAN+rVV10": -2.34, "HSE06-D3(BJ)": -2.64, "rev-vdW-DF2": -2.27, "RPBE": -1.47}], "agreement": {"margin": 0.03, "all methods but CCSD(T) on a cluster and RPBE and ωB97M-V on a cluster": {"on_each_member's_sign": {"agree": 3, "disagree": 0}, "on_each_pair's_order": {"agree": 2, "disagree": 1}}, "all methods": {"on_each_member's_sign": {"agree": 3, "disagree": 0}, "on_each_pair's_order": {"agree": 2, "disagree": 1}}, "HSE06-D3(BJ) against r²SCAN+rVV10": {"on_each_member's_sign": {"agree": 3, "disagree": 0}, "on_each_pair's_order": {"agree": 2, "disagree": 1}, "mean_difference": -0.157, "mean_absolute_difference_as_percent_of_the_mean_size": 7.3, "mean_absolute_difference_in_changes_between_members_as_percent_of_their_mean_size": 30.0}, "rev-vdW-DF2 against r²SCAN+rVV10": {"on_each_member's_sign": {"agree": 3, "disagree": 0}, "on_each_pair's_order": {"agree": 2, "disagree": 1}, "mean_difference": 0.243, "mean_absolute_difference_as_percent_of_the_mean_size": 11.3, "mean_absolute_difference_in_changes_between_members_as_percent_of_their_mean_size": 43.7}, "RPBE against r²SCAN+rVV10": {"on_each_member's_sign": {"agree": 3, "disagree": 0}, "on_each_pair's_order": {"agree": 3, "disagree": 0}, "mean_difference": 0.82, "mean_absolute_difference_as_percent_of_the_mean_size": 38.2, "mean_absolute_difference_in_changes_between_members_as_percent_of_their_mean_size": 18.7}, "CCSD(T) on a cluster against r²SCAN+rVV10": {"on_each_member's_sign": {"agree": 2, "disagree": 0}, "on_each_pair's_order": {"agree": 1, "disagree": 0}, "mean_difference": -0.05, "mean_absolute_difference_as_percent_of_the_mean_size": 2.4, "mean_absolute_difference_in_changes_between_members_as_percent_of_their_mean_size": 10.0}, "ωB97M-V on a cluster against r²SCAN+rVV10": {"on_each_member's_sign": {"agree": 2, "disagree": 0}, "on_each_pair's_order": {"agree": 1, "disagree": 0}, "mean_difference": -0.045, "mean_absolute_difference_as_percent_of_the_mean_size": 2.2, "mean_absolute_difference_in_changes_between_members_as_percent_of_their_mean_size": 8.8}}}]}